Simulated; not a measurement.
{"formula": "Co5NiIr6", "space_group": "Immm", "property": "orbital make-up of the electronic states", "method": {"name": "r²SCAN, with Löwdin's projections of the states", "program": "our DFT code", "known_error": "In our tests on 61 crystals, our DFT code and VASP agreed within 0.05 eV on a centre and 1 point on a share nine times in ten, but another choice of orbitals often changes a share by 10 to 60% of itself, and typically moves a centre by 0.1 eV, or by 0.3 for an early metal's d and 0.7 for a metal's p."}, "notes": ["Our DFT code projects the states on free atoms' orbitals, made orthogonal by Löwdin's method, and our own script averages over energy, so counts and shares are approximate.", "A shell's centre is the mean energy of the middle 80% of its filled states, over all its element's atoms, and its marks are the means around their 10% and 90% points. Its count includes its share of the bonds, so a formally empty shell has one too.", "Energies are from the Fermi level, and states are counted down to −12 eV. A shell may have gaps between its marks, so its centre is a mean and needn't be a level. Weight in a distant band can pull a mark far out, and the centre too.", "Densities of states are of both spins, and are converged to about 5%, except beside narrow peaks and in dips. Those at the Fermi level are averaged over about 0.1 eV, so beside a steep edge they take in its tail.", "The rest of the states lies in shells that aren't named, such as most elements' outer s, or in no orbital, as between the atoms. Most metals' empty p shells aren't projected on, so their neighbours' counts and shares take in part of that weight.", "These states are calculated without spin–orbit coupling, which would split Ir 5d.", "The remaining notes are on the crystal's structure and ground state.", "r²SCAN puts the magnetic metals Cr, Fe and Co too low in energy beside many of their compounds, so one that has been made can seem unstable, most of all where that element is among its competing phases.", "r²SCAN can give a metal moments that are too large, or that the real one lacks, and can choose the wrong order."], "structure": {"cell": {"a": 3.786, "b": 7.048, "c": 11.366}, "sites": [["Co", "2a", 0, 0, 0], ["Co", "4i", 0, 0, 0.3302], ["Co", "4j", 0.5, 0, 0.1669], ["Ni", "2d", 0.5, 0, 0.5], ["Ir", "4h", 0, 0.2487, 0.5], ["Ir", "8l", 0, 0.2507, 0.1661]], "relaxed_in": "r²SCAN", "starting_structure": "a calculated one from the Alexandria database"}, "values": {"filled_shells": {"Co 3d": {"electrons_per_atom": 7.6, "centre_eV": -2.97, "lower_mark_eV": -5.5, "upper_mark_eV": -0.7}, "Ni 3d": {"electrons_per_atom": 8.7, "centre_eV": -2.37, "lower_mark_eV": -4.7, "upper_mark_eV": -0.9}, "Ir 5d": {"electrons_per_atom": 8.0, "centre_eV": -3.56, "lower_mark_eV": -6.2, "upper_mark_eV": -0.7}}, "states_at_the_fermi_level_per_eV_per_atom": 0.76, "mean_states_per_eV_per_atom_in_ranges_from_the_fermi_level": {"−1.5 to 0 eV": 1.24, "−0.3 to 0 eV": 0.94, "0 to 0.3 eV": 0.85, "0 to 1.5 eV": 1.09}, "shares_at_the_fermi_level_percent": {"Ir 5d": 52, "Co 3d": 35, "Ni 3d": 7, "the rest": 7}, "states_at_the_fermi_level_per_eV_per_atom_of_its_element": {"Co 3d": 0.63, "Ni 3d": 0.61, "Ir 5d": 0.78}}, "ground_state": {"method": "r²SCAN", "program": "our DFT code", "energy_above_hull_meV_per_atom": 67, "magnetic_order": "antiferromagnetic"}, "notes_on_the_results": {"notes": ["Within 1.5 eV of the Fermi level the density of states, per eV and atom and averaged over about 0.1 eV, is highest (1.61) at +0.80 eV. It stays above half of that from +0.08 to +1.13 eV. Within 1.5 eV of the Fermi level it is lowest (0.49) at the upper end of that range."]}, "run_times": {"this_property": ["Our DFT code, r²SCAN single point with density of states (24 atoms, 135 k-points, 1,020-point k-mesh for the density of states, spin-polarised): 2.5 min on 16 vCPUs (AMD EPYC)."]}}